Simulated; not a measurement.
{"formula": "Ti2AlSi3", "space_group": "Amm2", "property": "relaxed structure and formation energy", "method": {"name": "r²SCAN", "program": "dft", "known_error": "On alloys and other crystals with few anions or none in our tests, it missed measured formation enthalpies by 0.05 eV per atom and volumes by 1.5% on average. Its competing phases and elements may have used any of our builds. Put on one zero, their energies agreed within 0.13 meV per atom in nine of ten, but about one magnetic run in fifty ended in another state."}, "notes": ["A learned potential took the relaxation's first steps, and DFT finished it. No distortion of lower symmetry was looked for, except any that an order of spins or orbitals brings, so the crystal may be unstable against one.", "The hull is built from a list of measured and predicted phases of these elements, in the same method. Most of those were relaxed by a learned potential and then loosely by DFT, which in a few left the potential's cell as it was.", "In our tests the cohesive energies of 22 transition metals missed by 0.4 eV per atom on average, and a compound carries its elements' errors in proportion.", "The states at the Fermi level are averaged over about 0.1 eV.", "A label such as Ti1 counts that element's sites, in the structure's order.", "The formation energy is relative to ω-Ti (lower in r²SCAN than its usual form), fcc Al and diamond Si.", "Our list of phases has no other structure of this formula, so none was compared.", "The relaxed crystal is itself among the listed phases, one from the Materials Project."], "structure": {"cell": {"a": 3.594, "b": 3.608, "c": 13.446}, "sites": [["Ti", "2a", 0, 0, 0], ["Ti", "2b", 0.5, 0, 0.1936], ["Al", "2a", 0, 0, 0.3458], ["Si", "2a", 0, 0, 0.6588], ["Si", "2b", 0.5, 0, 0.5362], ["Si", "2b", 0.5, 0, 0.8491]], "relaxed_in": "r²SCAN", "before_relaxation": {"source": "a calculated one from the Materials Project", "space_group": "Amm2", "cell": {"a": 3.589, "b": 3.616, "c": 13.45}, "sites": [["Ti", "2a", 0, 0, 0], ["Ti", "2b", 0.5, 0, 0.1934], ["Al", "2a", 0, 0, 0.3459], ["Si", "2a", 0, 0, 0.659], ["Si", "2b", 0.5, 0, 0.5359], ["Si", "2b", 0.5, 0, 0.8492]]}}, "values": {"formation_energy_eV_per_atom": -0.552, "energy_above_hull_meV_per_atom": 7, "cohesive_energy_eV_per_atom": 5.05, "band_gap_eV": 0.0, "states_at_fermi_level_per_eV_per_atom": 0.33, "unenhanced_sommerfeld_coefficient_mJ_per_K2_per_mol_of_atoms": 0.77, "density_g_per_cm3": 3.94, "volume_Å3_per_atom": 14.53, "magnetic_order": "none", "dimensions_of_bonding": 3, "is_polar": true, "nearest_neighbours_Å": {"Si–Si": 2.44, "Al–Si": 2.55, "Ti–Si": 2.59}, "neighbours": {"Ti1": "8 Si (4 at 2.59, 2 at 2.71 and 2 at 2.80 Å), 2 Al at 2.75 Å and 2 Ti at 3.16 Å", "Ti2": "8 Si (4 at 2.59, 2 at 2.76 and 2 at 2.78 Å), 2 Al at 2.72 Å and 2 Ti at 3.16 Å", "Al": "8 Si (4 at 2.55, 2 at 3.09 and 2 at 3.13 Å) and 4 Ti (2 at 2.72 and 2 at 2.75 Å)", "Si1": "2 Si at 2.44 Å, 6 Ti (4 at 2.59 and 2 at 2.80 Å) and 2 Al at 3.09 Å", "Si2": "2 Si at 2.44 Å, 6 Ti (4 at 2.59 and 2 at 2.78 Å) and 2 Al at 3.13 Å [2 more Si at 3.09 Å]", "Si3": "4 Al at 2.55 Å and 4 Ti (2 at 2.71 and 2 at 2.76 Å)"}, "shortest_distances_of_other_pairs_Å": {"Al–Al": 3.59}, "lowest_mixture_of_other_formulas": [{"formula": "Ti4AlSi7", "space_group": "I-4m2", "share_of_atoms": 0.75, "formation_energy_eV_per_atom": -0.558, "structure_is_by_analogy": true}, {"formula": "Ti2Al5Si", "space_group": "P-4m2", "share_of_atoms": 0.167, "formation_energy_eV_per_atom": -0.441, "structure_is_from": "our own calculations"}, {"formula": "TiSi", "space_group": "Pnma", "share_of_atoms": 0.083, "formation_energy_eV_per_atom": -0.796, "structure_is_from": "the Materials Project"}], "energy_above_that_mixture_meV_per_atom": 7}, "notes_on_the_results": {"notes": ["No lower state came from starting with parallel spins."]}, "run_times": {"relaxation_and_ground_state": ["r²SCAN single point, 5 runs (6 atoms): from 6 s (384 k-points, light settings) to 13 s (1,080 k-points) on 4 vCPUs (Intel Xeon), summing to 48 s.", "r²SCAN relaxation, 2 runs (6 atoms): 11 s (448 k-points, 6 steps) and 38 s (1,080 k-points, 4 steps) on 4 vCPUs.", "r²SCAN single point with band energies (6 atoms, 512 k-points, bands at 400 k-points): 36 s on 4 vCPUs (Intel Xeon Platinum 8259CL).", "Together these used 8.9 vCPU-minutes."]}}